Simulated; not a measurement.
{"material": "Mg(0001) on W-ended WC(0001) (tungsten carbide structure)", "family": "metal films on conducting carbides and nitrides", "design": {"metal": "Mg(0001)", "substrate": "WC(0001):W"}, "interface": "Mg(0001) on W-ended WC(0001) (tungsten carbide structure)", "metal_structure": "hcp", "model": "A clean film on a clean face, at 0 K. It is strained to a common cell with at least six of its atoms to a layer, and never to a smaller one or a multiple of that, even where the two lattices match, so it usually meets the face at many different sites. The work of adhesion is the work to part them, or twice the metal's surface energy if that is less. The contact angle follows from it by the Young–Dupré equation.", "method": "r²SCAN+rVV10 with PAW at 450 eV, in the DFT code. The learned potential PET-MAD searched for the face's reconstruction and the film's placing, and DFT relaxed the lowest that it found, with the ceramic's lower half held and the film's outer layers rigid. There is no dipole correction. Each material's crystal and surface energy, and an insulator's band edges, were calculated once beforehand, and aren't among this design's timed runs.", "check_against_measurements": {"summary": "The work of adhesion was compared with published wetting, mostly read at second hand (Samsonov 1980, Xiao 1996, Nicholas 1998, Frage 2002, and others). Nearly all is of liquid drops, whose works were divided by 0.78, the median ratio of the liquids' measured tensions to the calculated surface energies. Only six pairs on these crystals were scored, too few for a verdict. Changes between Ag, Cu, Co and Ni on TiN were 0.89 J/m² off, against 1.68 for predicting none. The one change of substrate was 2.7 J/m² off, against a single doubtful angle for Co on ZrN, so the least change is supported only for a change of metal. On TiN and TiC, Ag, Cu, Co and Sn came out 0.5 to 1.2 J/m² too high. Pairs that reacted in the laboratory or were disputed were left out, though some are allowed here, such as Co on TiC. The angle was not scored, and the height is unchecked. Those six are all on the rock salt structure. Two that were found later, Cu on Mo₂C and Ag on Ti₂SnC, were missed by 0.1 and 0.2 J/m². The second was calculated to wet fully, so its value is just twice silver's surface energy. The other structures are unchecked, as are films of Sb, Bi and compounds.", "properties": {"work of adhesion": {"bar": "missed, with an error in a change of 1.30 J/m² where at most 0.45 was allowed, on 4 independent changes where 8 were needed", "least_change_taken_as_resolved": "1.5 J/m²"}}}, "known_limit": "The work to part is the strained film's, while the metal's surface energy is the unstrained one. The contact angle, the cap on the work of adhesion and any interface energy therefore mix the two, and may be biased where the strain changes the film's area by over 5%, as it does in this cell. The size of that bias wasn't calculated.", "work_of_adhesion_J_per_m2": 1.33, "work_to_part_J_per_m2": 2.55, "work_to_part_before_sides_relax_J_per_m2": 2.7, "work_to_part_by_PET_MAD_J_per_m2": 2.74, "contact_angle_degrees": 0, "metal_surface_energy_J_per_m2": 0.66, "ceramic_surface_energy_mean_of_both_faces_J_per_m2": 5.39, "first_layer_above_highest_ceramic_atom_angstrom": 2.49, "first_layer_to_nearest_ceramic_atom": {"Mg–W": {"least_angstrom": 2.78, "mean_angstrom": 2.85}, "Mg–C": {"least_angstrom": 3.83, "mean_angstrom": 4.0}}, "area_angstrom2": 65.9, "film_principal_strains": [0.0352, 0.0352], "angle_as_laid_between_film_shortest_in_plane_bond_and_face_shortest_repeat_degrees": 19.1, "k_mesh": [4, 4, 1], "structure_relaxed_by_PET_MAD": {"cell_angstrom": [[8.72, 0.0, 0.0], [4.36, 7.552, 0.0], [0.0, 0.0, 27.943]], "elements": ["W", "W", "W", "W", "W", "W", "W", "W", "W", "C", "C", "C", "C", "C", "C", "C", "C", "C", "W", "W", "W", "W", "W", "W", "W", "W", "W", "C", "C", "C", "C", "C", "C", "C", "C", "C", "W", "W", "W", "W", "W", "W", "W", "W", "W", "C", "C", "C", "C", "C", "C", "C", "C", "C", "Mg", "Mg", "Mg", "Mg", "Mg", "Mg", "Mg", "Mg", "Mg", "Mg", "Mg", "Mg", "Mg", "Mg", "Mg", "Mg", "Mg", "Mg", "Mg", "Mg", "Mg", "Mg", "Mg", "Mg", "Mg", "Mg", "Mg", "Mg"], "positions_angstrom": [[8.744, -0.042, 12.306], [10.132, 2.517, 12.307], [11.588, 4.973, 12.26], [2.934, 0.036, 12.308], [4.378, 2.496, 12.293], [5.787, 5.028, 12.295], [5.888, -0.002, 12.26], [7.28, 2.542, 12.294], [8.688, 5.097, 12.264], [4.344, 5.86, 10.901], [1.454, 0.838, 10.91], [2.901, 3.324, 10.897], [7.242, 5.892, 10.899], [4.379, 0.831, 10.902], [5.814, 3.356, 10.895], [10.173, 5.873, 10.896], [7.298, 0.85, 10.897], [8.718, 3.376, 10.901], [0.003, -0.002, 9.475], [1.451, 2.515, 9.475], [2.904, 5.029, 9.47], [2.907, 0.003, 9.476], [4.362, 2.513, 9.474], [5.809, 5.035, 9.474], [5.82, 0.001, 9.47], [7.27, 2.521, 9.474], [8.716, 5.039, 9.471], [4.36, 5.874, 8.089], [1.453, 0.839, 8.089], [2.907, 3.356, 8.089], [7.267, 5.874, 8.089], [4.36, 0.839, 8.089], [5.813, 3.356, 8.089], [10.173, 5.874, 8.089], [7.267, 0.839, 8.089], [8.72, 3.356, 8.089], [8.717, 0.001, 6.59], [10.17, 2.518, 6.59], [11.624, 5.036, 6.59], [2.904, 0.001, 6.59], [4.357, 2.518, 6.59], [5.81, 5.036, 6.59], [5.81, 0.001, 6.59], [7.264, 2.518, 6.59], [8.717, 5.036, 6.59], [4.353, 5.874, 5.5], [1.447, 0.84, 5.5], [2.9, 3.357, 5.5], [7.26, 5.874, 5.5], [4.353, 0.84, 5.5], [5.807, 3.357, 5.5], [10.167, 5.874, 5.5], [7.26, 0.84, 5.5], [8.714, 3.357, 5.5], [9.345, 4.173, 14.776], [12.095, 5.948, 14.779], [12.687, 8.895, 14.748], [15.036, 6.507, 14.749], [15.91, 9.691, 14.749], [17.885, 7.424, 14.785], [14.536, 3.339, 14.727], [13.953, 10.137, 17.361], [12.676, 3.741, 17.263], [13.312, 6.963, 17.362], [15.842, 4.737, 17.261], [16.382, 7.99, 17.363], [10.191, 5.847, 17.345], [19.481, 9.058, 17.265], [8.944, 4.406, 19.88], [12.058, 5.485, 19.88], [12.681, 8.721, 19.88], [15.172, 6.564, 19.88], [15.795, 9.8, 19.88], [18.287, 7.643, 19.88], [14.55, 3.327, 19.88], [13.927, 10.16, 22.443], [12.681, 3.687, 22.443], [13.304, 6.923, 22.443], [15.795, 4.766, 22.443], [16.418, 8.002, 22.443], [10.189, 5.845, 22.443], [19.532, 9.081, 22.443]]}, "structure_relaxed_by_DFT": {"cell_angstrom": [[8.72, 0.0, 0.0], [4.36, 7.552, 0.0], [0.0, 0.0, 27.943]], "elements": ["W", "W", "W", "W", "W", "W", "W", "W", "W", "C", "C", "C", "C", "C", "C", "C", "C", "C", "W", "W", "W", "W", "W", "W", "W", "W", "W", "C", "C", "C", "C", "C", "C", "C", "C", "C", "W", "W", "W", "W", "W", "W", "W", "W", "W", "C", "C", "C", "C", "C", "C", "C", "C", "C", "Mg", "Mg", "Mg", "Mg", "Mg", "Mg", "Mg", "Mg", "Mg", "Mg", "Mg", "Mg", "Mg", "Mg", "Mg", "Mg", "Mg", "Mg", "Mg", "Mg", "Mg", "Mg", "Mg", "Mg", "Mg", "Mg", "Mg", "Mg"], "positions_angstrom": [[8.734, -0.046, 12.286], [10.127, 2.523, 12.287], [11.579, 4.972, 12.242], [2.934, 0.034, 12.287], [4.369, 2.501, 12.272], [5.79, 5.029, 12.274], [5.886, -0.005, 12.241], [7.274, 2.531, 12.273], [8.684, 5.102, 12.246], [4.344, 5.852, 10.915], [1.451, 0.837, 10.926], [2.899, 3.326, 10.908], [7.241, 5.892, 10.909], [4.382, 0.836, 10.914], [5.812, 3.354, 10.908], [10.17, 5.873, 10.901], [7.294, 0.847, 10.906], [8.708, 3.377, 10.915], [0.002, -0.004, 9.468], [1.448, 2.515, 9.468], [2.904, 5.028, 9.46], [2.906, 0.004, 9.468], [4.361, 2.514, 9.464], [5.809, 5.033, 9.465], [5.818, 0.001, 9.459], [7.267, 2.52, 9.465], [8.714, 5.038, 9.46], [4.36, 5.874, 8.089], [1.453, 0.839, 8.089], [2.907, 3.356, 8.089], [7.267, 5.874, 8.089], [4.36, 0.839, 8.089], [5.813, 3.356, 8.089], [10.173, 5.874, 8.089], [7.267, 0.839, 8.089], [8.72, 3.356, 8.089], [8.717, 0.001, 6.59], [10.17, 2.518, 6.59], [11.624, 5.036, 6.59], [2.904, 0.001, 6.59], [4.357, 2.518, 6.59], [5.81, 5.036, 6.59], [5.81, 0.001, 6.59], [7.264, 2.518, 6.59], [8.717, 5.036, 6.59], [4.353, 5.874, 5.5], [1.447, 0.84, 5.5], [2.9, 3.357, 5.5], [7.26, 5.874, 5.5], [4.353, 0.84, 5.5], [5.807, 3.357, 5.5], [10.167, 5.874, 5.5], [7.26, 0.84, 5.5], [8.714, 3.357, 5.5], [9.298, 4.169, 14.8], [12.106, 5.923, 14.802], [12.725, 8.885, 14.768], [15.017, 6.548, 14.766], [15.886, 9.684, 14.765], [17.883, 7.451, 14.802], [14.541, 3.342, 14.74], [13.95, 10.137, 17.376], [12.676, 3.746, 17.269], [13.319, 6.973, 17.375], [15.844, 4.749, 17.264], [16.377, 8.008, 17.377], [10.192, 5.851, 17.34], [19.482, 9.061, 17.267], [8.944, 4.408, 19.879], [12.059, 5.486, 19.879], [12.682, 8.723, 19.879], [15.173, 6.565, 19.879], [15.796, 9.802, 19.879], [18.287, 7.644, 19.879], [14.55, 3.329, 19.879], [13.927, 10.162, 22.442], [12.682, 3.688, 22.442], [13.304, 6.925, 22.442], [15.796, 4.767, 22.442], [16.419, 8.004, 22.442], [10.19, 5.846, 22.442], [19.533, 9.083, 22.442]]}, "work_of_adhesion_is_capped": "The calculated work to part is larger than the metal's own work of cohesion, so the work of adhesion is the latter. The work to part is the interface's, and a margin of under about 0.1 J/m² doesn't settle which would break first.", "run_times": ["search of a film's placings with PET-MAD (82 atoms): 44 s on 16 vCPUs (AMD EPYC).", "r²SCAN+rVV10 relaxation of a slab, 5 runs (28 to 82 atoms): 18 to 168 s each on 16 vCPUs (AMD EPYC, Intel Xeon)."]}